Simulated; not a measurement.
{"formula": "Ca2CuO3", "space_group": "Immm", "property": "the elastic constants, and the bulk, shear and Young's moduli", "method": {"name": "small strains, starting from the crystal as relaxed in rVV10", "program": "VASP 6.6.1", "run_in": "rVV10", "as_run": ["VASP strained the relaxed crystal, in rVV10."], "by_quantity": ["bulk modulus: rVV10, Hill's mean"], "in_general": "The cell is strained slightly along each independent direction, its atoms are relaxed, and the elastic constants are read from the stresses, in the ground state's own method and magnetic order. The moduli are Hill's means for a dense polycrystal at 0 K. They say how a perfect crystal gives at first, and nothing of when it yields or breaks. Our DFT code, VASP or ABINIT gives the forces and stresses, and our own scripts fit the constants to them. Outside our DFT code they also relax the atoms, and they correct VASP's stress for its cutoff."}, "notes": ["VASP strained the relaxed crystal, in rVV10."], "values": {"bulk_modulus_in_GPa": 115, "shear_modulus_in_GPa": 62, "Young's_modulus_in_GPa": 159}, "structure": {"cell": {"a": 3.272, "b": 3.832, "c": 12.23}, "sites": [["Ca", "4i", 0, 0, 0.3503], ["Cu", "2a", 0, 0, 0], ["O", "2d", 0.5, 0, 0.5], ["O", "4i", 0, 0, 0.1615]], "relaxed_in": "rVV10", "starting_structure": "a measured one from the Crystallography Open Database"}, "notes_on_the_results": {"notes": ["Elastic constants in GPa (atoms relaxed under strains of about 1%, x along a and y in the plane of a and b, averaged over magnetic domains): C₁₁ = 178, C₁₂ = 33.5, C₁₃ = 46.6, C₂₂ = 249, C₂₃ = 119, C₃₃ = 255, C₄₄ = 100, C₅₅ = 42.7, C₆₆ = 36.0.", "A polycrystal, by Hill's mean: bulk modulus 115 GPa, shear modulus 62.5 GPa, Young's modulus 159 GPa, Poisson's ratio 0.27."]}, "run_times": {"this_calculation": ["The learned potential PET-OMat, finite-difference Hessian to precondition DFT's relaxation, 9 runs (12 atoms): 9 to 10 s each on 4 vCPUs, summing to 85 s.", "VASP, rVV10 relaxation in a fixed cell for the elastic constants, 9 runs (12 atoms, 2,592 k-points, spin-polarised, 2 steps): 73 min to 3.5 h each on 16 vCPUs, summing to 21 h.", "Together these used 336 vCPU-hours."]}}